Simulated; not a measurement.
{"formula": "Cs2UBr4F2", "space_group": "C2/m", "property": "band gap", "method": {"name": "HSE06, without phonons or spin–orbit coupling", "program": "dft", "known_error": "We have no test on such magnets, and in our tests on four magnetic dioxides of actinides HSE06 missed the measured gap by 0.3 eV on average."}, "notes": ["The least direct gap is taken within one spin.", "Spin–orbit coupling, which is left out, splits a partly filled f shell, and may change this gap markedly.", "Coordinates of k are in the reciprocal axes of the conventional cell.", "The remaining notes are on the crystal's structure and ground state.", "The ground state's moments on uranium are the spins alone, without the orbital moments that spin–orbit coupling brings. The real moments on uranium, and their order, may be quite different, or they may vanish.", "r²SCAN+U can choose the wrong magnetic order, or give one to a crystal that really has none."], "caution": "The crystal's structure or ground state is in some doubt; see the notes after the results.", "structure": {"cell": {"a": 12.526, "b": 8.203, "c": 6.13, "beta": 101.59}, "sites": [["Cs", "4i", 0.3325, 0, 0.6748], ["U", "2a", 0, 0, 0], ["Br", "8j", 0.1026, 0.252, 0.7958], ["F", "4i", 0.1339, 0, 0.2626]], "relaxed_in": "r²SCAN+U (U = 1 eV on uranium)", "starting_structure": "a calculated one, made by putting other elements into a structure from the Materials Project or the Crystallography Open Database and relaxing it with the learned potential PET-OMat"}, "values": {"band_gap_eV": 3.47, "gap_type": "indirect", "valence_top_at": "zone-boundary point k = (0, 0, 0.5)", "conduction_bottom_at": "zone-boundary point k = (0.5, 0.5, 0)", "least_direct_gap_eV": 3.52, "least_direct_gap_at": "zone-boundary point k = (0, 0, 0.5)", "band_gap_with_spin_orbit_eV": null, "sizes_of_the_largest_moments_within_atomic_spheres_μB": {"U": 1.59}}, "ground_state": {"method": "r²SCAN+U", "program": "dft", "energy_above_hull_meV_per_atom": 25, "band_gap_eV": 2.11, "band_gap_with_spin_orbit_eV": 1.91, "magnetic_order": "ferromagnetic", "kind_of_order_is_decided_in_this_method": false}, "notes_on_the_results": {"notes": ["Both edges belong to the majority spin.", "HSE06 with spin–orbit coupling isn't set up here for magnets. The change that the coupling makes in r²SCAN+U would leave a gap of 3.26 eV, but what it does to this partly filled shell there needn't hold in HSE06.", "The remaining notes are on the crystal's structure and ground state.", "The magnetic order is undecided, since the lowest states are too close to rank with confidence.", "The gap depends on the order: in r²SCAN+U and on the same k-points, another state, with opposed spins and no net moment, has a gap that is 0.07 eV wider."]}, "run_times": {"this_property": ["HSE06 single point with band energies, 2 runs (9 atoms, 36 k-points, bands at 3 k-points, spin-polarised): 3.1 to 7.6 min each on 16 vCPUs.", "PBEsol+U single point, 2 runs (9 atoms, 9 k-points, spin-polarised): 11 to 60 s each on 4 vCPUs (Intel Xeon).", "PBEsol+U search for the lowest filling of the orbitals (9 atoms, 9 k-points, spin-polarised, light settings): 87 s on 4 vCPUs (Intel Xeon).", "Together these used 3.0 vCPU-hours."]}}